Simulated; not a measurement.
{"formula": "YRh2B2C", "space_group": "I4/mmm", "property": "surface energy and work function", "of": {"face": "(1 0 1)", "termination": "half a plane of Y, with Rh at 0.89 Å beneath it as cut"}, "method": {"name": "r²SCAN on a slab", "program": "dft", "known_error": "In our r²SCAN tests, work functions were 0.2 eV too low on average and up to 0.7 (37 faces of 16 crystals), and five elements' mean surface energies within 21% of measurement; compounds' are untested."}, "notes": ["The surface stress is rough: in our test on one face of a metal, it went from 0.8 to 1.9 N/m with the mesh and the thickness.", "The cut leaves half of one plane on each side, and a face that ends in a whole plane can have very different values.", "The cut breaks 19.3 Y–Rh (3.20 Å), 9.6 Rh–B (2.18 Å), 9.6 Rh–Rh (2.66 Å) and 9.6 Y–C (2.66 Å) bonds per nm², besides 19.3 Y–B (3.05 Å) contacts, for the two new faces together.", "The slab is bare and stoichiometric. A learned potential (PET-OMat) chose its cut and starting positions, from which r²SCAN relaxed it. A reconstruction may have been missed, and no other thickness was tried."], "structure": {"cell": {"a": 3.766, "c": 10.359}, "sites": [["Y", "2a", 0, 0, 0], ["Rh", "4d", 0, 0.5, 0.25], ["B", "4e", 0, 0, 0.3557], ["C", "2b", 0, 0, 0.5]], "relaxed_in": "r²SCAN", "starting_structure": "a calculated one from the Materials Project", "slab": {"atoms": 48, "thickness_A": 14.2, "surface_cell": {"a": 5.82, "b": 7.53, "gamma": 71.1}}}, "values": {"surface_energy_J_per_m2": 2.04, "work_function_eV": 3.23, "tensile_surface_stress_averaged_over_directions_N_per_m": 1.8, "outer_atoms_move_out_from_slab_middle_A": {"Y": -0.44}}, "ground_state": {"method": "r²SCAN", "program": "dft", "energy_above_hull_meV_per_atom": 0, "magnetic_order": "none"}, "notes_on_the_results": {"notes": ["Another cut of this face gives 2.19 J/m², as the mean of its two sides."]}, "run_times": {"this_property": ["The learned potential PET-OMat, first guess at the structure, which DFT may not use (6 atoms): 8 s on 4 vCPUs (AMD EPYC).", "The learned potential PET-OMat, screening and relaxations of candidate slabs, 3 runs (at most 112 atoms): from 46 s (1 face) to 4.0 min (12 faces) on 16 vCPUs, summing to 5.6 min.", "r²SCAN relaxation in a fixed cell, 4 runs (cell with vacuum): from 15 s (18 atoms, 100 k-points, 5 steps) to 78 s (24 atoms, 100 k-points, 6 steps) on 16 vCPUs (AMD EPYC), summing to 3.1 min.", "r²SCAN single point, 5 runs: from 14 s (18 atoms, 225 k-points, cell with vacuum) to 6.0 min (48 atoms, 80 k-points, cell with vacuum) on 16 vCPUs (AMD EPYC), summing to 8.4 min.", "r²SCAN single point, 3 runs (6 atoms): from 39 s (2,925 k-points) to 65 s (3,080 k-points) on 4 vCPUs (AMD EPYC), summing to 2.7 min.", "Together these used 4.7 vCPU-hours.", "These runs were for 4 cuts of its faces together."]}}